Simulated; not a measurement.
{"formula": "TbAc2InO6", "space_group": "P2_1/c", "property": "effective masses", "method": {"name": "r²SCAN without spin–orbit coupling or phonons, as the bare bands' conductivity masses, averaged over each edge's carriers at 300 K", "program": "Our DFT code and BoltzTraP2 26.3.1", "known_error": "We have no test with 4f electrons in the core, and in our tests against HSE06 with spin–orbit coupling, r²SCAN's mean masses were 8% off for the electrons of 12 semiconductors and 13% off for the holes of nine, which were mostly too light."}, "notes": ["A carrier's mass is the harmonic mean over directions.", "The distance to the next band is the least at one k-point, among the states within 0.1 eV of the edge.", "Spin–orbit coupling on its heavy atoms can change the masses markedly.", "Real 4f levels, which are left out, can lie within the gap, and then take the place of a band edge.", "Coordinates of k are in the reciprocal axes of the conventional cell.", "The remaining notes are on the crystal's structure and ground state.", "Tb is calculated as trivalent, with its 4f electrons held in the core, so their moment and levels are left out. Its PAW file is pslibrary's, regenerated with an added f projector that was set by agreement with VASP.", "Tb's filled 4f level can really lie above the anions' bands, and narrow the gap greatly.", "The gap in r²SCAN is usually too narrow, unless a real 4f level lies inside it.", "The ground state's values with spin–orbit coupling are our DFT code's without it, plus the changes that VASP finds in r²SCAN, since our DFT code can't add it with our PAW files that hold 4f electrons in the core."], "structure": {"cell": {"a": 5.95, "b": 6.109, "c": 10.355, "beta": 124.74}, "sites": [["Tb", "2a", 0, 0, 0], ["In", "2d", 0.5, 0, 0.5], ["Ac", "4e", 0.2635, 0.0475, 0.7505], ["O", "4e", 0.149, 0.0405, 0.2547], ["O", "4e", 0.263, 0.699, 0.0565], ["O", "4e", 0.3606, 0.2058, 0.0566]], "relaxed_in": "r²SCAN", "starting_structure": "a calculated one from the Alexandria database"}, "values": {"electron_mass_mₑ": 0.37, "electron_masses_by_direction_mₑ": {"along b": 0.36, "at 11° from the normal to the bc plane": 0.37, "at 11° from c": 0.38}, "electron_density_of_states_mass_mₑ": 0.36, "effective_density_of_conduction_states_at_300_K_per_cm3": 5.4e+18, "conduction_bottom_at": "Γ", "distance_to_the_next_conduction_band_eV": 0.89, "hole_mass_mₑ": 1.6, "hole_masses_by_direction_mₑ": {"at 2° from [10−1]": 1.4, "along b": 1.6, "at 22° from the normal to the bc plane": 1.7}, "hole_density_of_states_mass_mₑ": 1.4, "effective_density_of_valence_states_at_300_K_per_cm3": 4.3e+19, "valence_top_at": "zone-boundary point k = (0.5, 0, 0)", "distance_to_the_next_valence_band_eV": 0.0}, "ground_state": {"method": "r²SCAN", "program": "our DFT code", "energy_above_hull_meV_per_atom": 3, "magnetic_order_without_4f_moments": "none"}, "run_times": {"this_property": ["Our DFT code, r²SCAN single point with band energies, 6 runs (20 atoms, 36 k-points): from 17 s (bands at 63 k-points) to 65 s (bands at 293 k-points) on 16 vCPUs (Intel Xeon), summing to 4.3 min.", "BoltzTraP2, band interpolation and Boltzmann transport (20 atoms, 8 bands, 620 irreducible k-points): 40 s on 4 vCPUs (AMD EPYC).", "Together these used 72 vCPU-minutes."]}}